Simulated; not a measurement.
{"formula": "Cu2NiF5", "space_group": "Cmcm", "property": "magnetic moments under pressure", "method": {"name": "r²SCAN+U (U = 2.4 eV on Ni), from cells of slightly less and more volume with the shape and atoms relaxed, at 0 K", "program": "dft", "known_error": "In our tests of r²SCAN on three strongly magnetic metals, the net moment's fall with pressure was within 12% of the measured one in two of them, but three times too small in YFe₂, and in 29 crystals whose d ln m/d ln V was 1 or more, another meta-GGA found no magnetic order in half, and typically differed by a factor of two in the rest."}, "notes": ["The remaining notes are on the crystal's structure and ground state.", "r²SCAN+U can choose the wrong magnetic order, or give one to a crystal that really has none."], "caution": "The crystal's structure or ground state is in some doubt; see the notes after the results.", "values": {"log_moment_slope_with_log_volume": 0.04, "hydrostatic_bulk_modulus_GPa": 74.1}, "structure": {"cell": {"a": 3.989, "b": 10.284, "c": 9.996}, "sites": [["Cu", "8f", 0, 0.135, 0.0779], ["Ni", "4c", 0, 0.7948, 0.25], ["F", "4c", 0, 0.2514, 0.25], ["F", "8f", 0, 0.0735, 0.6104], ["F", "8f", 0, 0.3389, 0.5983]], "relaxed_in": "r²SCAN+U (U = 2.4 eV on Ni)", "starting_structure": "a calculated one from the Alexandria database"}, "ground_state": {"method": "r²SCAN+U", "program": "dft", "energy_above_hull_meV_per_atom": 122, "magnetic_order": "antiferromagnetic", "kind_of_order_is_decided_in_this_method": false}, "notes_on_the_results": {"notes": ["With 2% less and more volume (steps of 0.02 in ln V), and the shape and atoms relaxed, in the same magnetic order, the pressure changes by +1.55 and −1.41 GPa, which is a bulk modulus of 74.1 GPa. Each 1% of volume changes a by 0.19%, b by 0.56% and c by 0.25%.", "The integral of the spin density's size, which is 0.38 μB per atom, changes by −0.09% when squeezed and by +0.09% when stretched, so d ln m/d ln V is 0.04.", "The remaining notes are on the crystal's structure and ground state.", "The magnetic order is undecided, since the lowest states are too close to rank with confidence.", "The crystal comes out as a metal with its U, which suits insulators: a U favours moments, and an order of charges or orbitals that would open a gap can be missed."]}, "run_times": {"this_property": ["r²SCAN+U relaxation in a fixed cell, 6 runs (16 atoms, 450 k-points, spin-polarised): from 78 s (3 steps) to 2.3 min (4 steps) on 16 vCPUs, summing to 11 min."]}}